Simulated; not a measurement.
{"formula": "BaSbBr", "space_group": "P2_1/m", "property": "orbital make-up of the electronic states", "method": {"name": "r²SCAN+rVV10, with Löwdin's projections of the states", "program": "our DFT code", "known_error": "In our tests on 61 crystals, our DFT code and VASP agreed within 0.05 eV on a centre and 1 point on a share nine times in ten, but another choice of orbitals often changes a share by 10 to 60% of itself, and typically moves a centre by 0.1 eV, or by 0.3 for an early metal's d and 0.7 for a metal's p."}, "notes": ["Our DFT code projects the states on free atoms' orbitals, made orthogonal by Löwdin's method, and our own script averages over energy, so counts and shares are approximate.", "A shell's centre is the mean energy of the middle 80% of its filled states, over all its element's atoms, and its marks are the means around their 10% and 90% points. Its count includes its share of the bonds, so a formally empty shell has one too.", "Energies are from the Fermi level, and states are counted down to −17 eV. A shell may have gaps between its marks, so its centre is a mean and needn't be a level. Weight in a distant band can pull a mark far out, and the centre too.", "Densities of states are of both spins, and are converged to about 5%, except beside narrow peaks and in dips. Those at the Fermi level are averaged over about 0.1 eV, so beside a steep edge they take in its tail.", "The rest of the states lies in shells that aren't named, such as most elements' outer s, or in no orbital, as between the atoms. Most metals' empty p shells aren't projected on, so their neighbours' counts and shares take in part of that weight.", "The empty d shell of Ba is projected on for the shares, and not for the counts.", "The d shell of Ba is wide enough to take in part of the neighbours' states, so its weight at the Fermi level can be too high.", "These states are calculated without spin–orbit coupling, which would split Ba 5p, Br 4p and Sb 5p.", "The remaining notes are on the crystal's structure and ground state.", "The ground state's two gaps alone don't show whether spin–orbit coupling has inverted the bands."], "caution": "The crystal's structure or ground state is in some doubt; see the notes after the results.", "structure": {"cell": {"a": 4.576, "b": 4.437, "c": 9.991, "beta": 91.29}, "sites": [["Ba", "2e", 0.2369, 0.25, 0.2785], ["Sb", "2e", 0.7094, 0.25, 0.004], ["Br", "2e", 0.2563, 0.25, 0.6182]], "relaxed_in": "r²SCAN+rVV10", "starting_structure": "a calculated one from the Alexandria database"}, "values": {"filled_shells": {"Ba 5p": {"electrons_per_atom": 5.9, "centre_eV": -14.09, "lower_mark_eV": -14.2, "upper_mark_eV": -13.8}, "Sb 5s": {"electrons_per_atom": 1.8, "centre_eV": -9.0, "lower_mark_eV": -10.8, "upper_mark_eV": -5.2}, "Sb 5p": {"electrons_per_atom": 3.8, "centre_eV": -2.31, "lower_mark_eV": -6.2, "upper_mark_eV": -0.8}, "Br 4p": {"electrons_per_atom": 5.8, "centre_eV": -4.72, "lower_mark_eV": -5.4, "upper_mark_eV": -4.2}}, "states_at_the_fermi_level_per_eV_per_atom": 0.005, "mean_states_per_eV_per_atom_in_ranges_from_the_fermi_level": {"−1.5 to 0 eV": 0.31, "−0.3 to 0 eV": 0.003, "0 to 0.3 eV": 0.019, "0 to 1.5 eV": 0.16}, "shares_at_the_fermi_level_percent": {"Sb 5p": 64, "Sb 5s": 15, "Ba 5d": 15, "Br 4p": 1, "the rest": 4}, "states_at_the_fermi_level_per_eV_per_atom_of_its_element": {"Ba 5d": 0.002, "Sb 5s": 0.002, "Sb 5p": 0.01, "Br 4p": 0.0}}, "ground_state": {"method": "r²SCAN+rVV10", "program": "our DFT code", "energy_above_hull_meV_per_atom": 0, "magnetic_order": "none"}, "notes_on_the_results": {"notes": ["Within 1.5 eV of the Fermi level the density of states, per eV and atom and averaged over about 0.1 eV, is highest (0.50) at −1.05 eV. It stays above half of that from −2.98 to −0.43 eV, which reaches beyond those 1.5 eV. Unaveraged, it is under 0.002, as in a gap or a very light band, from about −0.17 to +0.13 eV.", "The remaining notes are on the crystal's structure and ground state.", "The ground state's bands, in r²SCAN+rVV10, touch or overlap only slightly, and that functional can close a real gap."]}, "run_times": {"this_property": ["Our DFT code, r²SCAN+rVV10 single point with density of states, 2 runs (6 atoms, 147 k-points, 1,470-point k-mesh for the density of states): 28 to 42 s each on 16 vCPUs (Intel Xeon).", "Of these, the runs added for the analysis of the shells (methods run: r²SCAN+rVV10) used 7.5 vCPU-minutes.", "Of these, the runs added for the analysis of the Fermi level (methods run: r²SCAN+rVV10) used 11 vCPU-minutes.", "A calculation may also rest on runs that weren't added for it."]}}